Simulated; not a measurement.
{"formula": "NaTlGe2Cl6", "space_group": "C2/c", "property": "electric field gradients and quadrupole couplings", "method": {"name": "r²SCAN+rVV10", "program": "dft", "known_error": "In our tests on 74 crystals, 83 quadrupole couplings of various elements lay typically 10% from the measured ones, and within 25% four times in five, though small ones can be far off."}, "notes": ["The gradients are for atoms at rest. Vzz is the tensor's principal value of largest size. A coupling is the size of eQVzz/h, for the isotope's tabulated quadrupole moment Q (Stone, IAEA, INDC(NDS)-0833, 2021). A site's number counts its element's sites in the structure's order.", "Spin–orbit coupling is left out, which can move the gradients at and beside Tl. In our tests it moved some heavy elements' by next to nothing, and Bi's in Bi₂Se₃ by over half.", "We haven't compared a gradient at Tl with measurement, so the known error doesn't cover it.", "The remaining notes are on the crystal's structure and ground state.", "Without spin–orbit coupling, the gap in r²SCAN+rVV10 of a halide of Tl or Pb is typically about 10% too narrow."], "structure": {"cell": {"a": 14.343, "b": 9.101, "c": 11.054, "beta": 128.9}, "sites": [["Na", "4e", 0, 0.1877, 0.25], ["Tl", "4e", 0, 0.6851, 0.25], ["Ge", "8f", 0.1989, 0.0336, 0.1471], ["Cl", "8f", 0.0874, 0.1833, 0.5592], ["Cl", "8f", 0.1173, 0.4131, 0.207], ["Cl", "8f", 0.184, 0.0452, 0.9194]], "relaxed_in": "r²SCAN+rVV10", "starting_structure": "a calculated one from the Alexandria database"}, "values": {"sites": {"Na": {"Vzz_1e21_V_per_m2": -0.53, "asymmetry": 0.39, "isotope": "23Na", "quadrupole_coupling_size_MHz": 1.33, "highest_NQR_line_MHz": 0.682}, "Tl": {"Vzz_1e21_V_per_m2": 9.88, "asymmetry": 0.53}, "Ge": {"Vzz_1e21_V_per_m2": -10.2, "asymmetry": 0.29, "isotope": "73Ge", "quadrupole_coupling_size_MHz": 48.2, "highest_NQR_line_MHz": 7.98}, "Cl1": {"Vzz_1e21_V_per_m2": 12.8, "asymmetry": 0.17, "Vzz_axis": "towards a neighbouring Ge", "isotope": "35Cl", "quadrupole_coupling_size_MHz": 25.3, "highest_NQR_line_MHz": 12.7}, "Cl2": {"Vzz_1e21_V_per_m2": 13.5, "asymmetry": 0.16, "Vzz_axis": "towards a neighbouring Ge", "isotope": "35Cl", "quadrupole_coupling_size_MHz": 26.7, "highest_NQR_line_MHz": 13.4}, "Cl3": {"Vzz_1e21_V_per_m2": 12.0, "asymmetry": 0.08, "Vzz_axis": "towards a neighbouring Ge", "isotope": "35Cl", "quadrupole_coupling_size_MHz": 23.6, "highest_NQR_line_MHz": 11.8}}}, "ground_state": {"method": "r²SCAN+rVV10", "program": "dft", "energy_above_hull_meV_per_atom": 37, "magnetic_order": "none"}, "notes_on_the_results": {"notes": ["By Löwdin's projections, Cl1's p orbital along the axis of Vzz holds 1.62 electrons, and the two across it 1.90 each on average; Cl2's p orbital along the axis of Vzz holds 1.62 electrons, and the two across it 1.90 each on average; Cl3's p orbital along the axis of Vzz holds 1.64 electrons, and the two across it 1.90 each on average. These counts move charge from anions to cations, so they compare only between sites with like neighbours, and to about 0.03 electron. In our tests such counts followed large changes of a gradient, but not always those of about 10%."]}, "run_times": {"this_property": ["r²SCAN+rVV10 single point with electric field gradients (20 atoms, 72 k-points): 22 s on 16 vCPUs (Intel Xeon).", "r²SCAN+rVV10 single point (20 atoms, 72 k-points): 30 s on 16 vCPUs (Intel Xeon).", "Together these used 14 vCPU-minutes."]}}